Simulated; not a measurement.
{"formula": "Tl2Ga2Te3", "space_group": "C2/m", "property": "electric field gradients and quadrupole couplings", "method": {"name": "r²SCAN+rVV10", "program": "dft", "known_error": "In our tests on 74 crystals, 83 quadrupole couplings of various elements lay typically 10% from the measured ones, and within 25% four times in five, though small ones can be far off."}, "notes": ["The gradients are for atoms at rest. Vzz is the tensor's principal value of largest size. A coupling is the size of eQVzz/h, for the isotope's tabulated quadrupole moment Q (Stone, IAEA, INDC(NDS)-0833, 2021). A site's number counts its element's sites in the structure's order.", "Spin–orbit coupling is left out, which can move the gradients at and beside Tl and Te. In our tests it moved some heavy elements' by next to nothing, and Bi's in Bi₂Se₃ by over half.", "We haven't compared a gradient at Tl1, Tl2 and Tl3 with measurement, so the known error doesn't cover it."], "caution": "Some of these results are doubtful; see the notes after them.", "structure": {"cell": {"a": 7.645, "b": 13.028, "c": 9.454, "beta": 104.92}, "sites": [["Tl", "2a", 0, 0, 0], ["Tl", "2d", 0, 0.5, 0.5], ["Tl", "4g", 0, 0.3429, 0], ["Ga", "8j", 0.0431, 0.1698, 0.6329], ["Te", "4i", 0.2283, 0, 0.7346], ["Te", "8j", 0.2399, 0.1737, 0.2471]], "relaxed_in": "r²SCAN+rVV10", "starting_structure": "a guess, made by putting other elements into another crystal's structure, and relaxing or resizing it with learned potentials"}, "values": {"sites": {"Tl1": {"Vzz_1e21_V_per_m2": -11.4, "asymmetry": 0.0}, "Tl2": {"Vzz_1e21_V_per_m2": -7.26, "asymmetry": 0.8}, "Tl3": {"Vzz_1e21_V_per_m2": 6.37, "asymmetry": 0.91}, "Ga": {"Vzz_1e21_V_per_m2": -7.0, "asymmetry": 0.08, "Vzz_axis": "towards a neighbouring Ga", "isotope": "69Ga", "quadrupole_coupling_size_MHz": 28.9, "highest_NQR_line_MHz": 14.5}, "Te1": {"Vzz_1e21_V_per_m2": 23.5, "asymmetry": 0.97}, "Te2": {"Vzz_1e21_V_per_m2": -24.2, "asymmetry": 0.8}}}, "ground_state": {"method": "r²SCAN+rVV10", "program": "dft", "energy_above_hull_meV_per_atom": 15, "magnetic_order": "none"}, "notes_on_the_results": {"notes": ["Among the atoms of Ga, Vzz lies along 2 different directions.", "By Löwdin's projections, Ga's p orbital along the axis of Vzz holds 0.73 electrons, and the two across it 0.58 each on average. These counts move charge from anions to cations, so they compare only between sites with like neighbours, and to about 0.03 electron. In our tests an imbalance of under 0.2 electron followed the gradient poorly.", "At Tl1, Tl2, Tl3, Te1 and Te2, a coarser mesh of k-points may change the gradient by up to a quarter, or by 0.04 × 10²¹ V/m² where it is small.", "Where the asymmetry is near 1, Vzz's sign and axis say little.", "The remaining notes are on the crystal's structure and ground state.", "The ground state's bands, in r²SCAN+rVV10, touch or overlap only slightly, and that functional can close a real gap."]}, "run_times": {"this_property": ["r²SCAN+rVV10 single point with electric field gradients, 2 runs (14 atoms): 15 s (192 k-points) and 24 s (486 k-points) on 16 vCPUs.", "r²SCAN+rVV10 single point (14 atoms, 192 k-points): 31 s on 16 vCPUs (Intel Xeon).", "Together these used 19 vCPU-minutes."]}}